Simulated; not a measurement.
{"material": "amorphous SiO₂/largely crystalline HfO₂ with an oxide layer of 50% Nb and 50% P", "family": "dipole layers between amorphous silica and largely crystalline hafnia", "design": {"dopant": "P", "codopant": "Nb", "share": 50}, "added_cations_1e14_per_cm2": {"Nb": 3.63, "P": 3.63}, "method": "Learned potentials made this structure. NEP89 quenched the two films, and PET-MAD relaxed them, and then, with every mass set to 25 u, melted the middle of the stack at 5000 K, held it at 3200 K for 4.5 ps, cooled it to 1400 K in 9 ps and then to 100 K, and relaxed it. r²SCAN at 500 eV (PAW, Γ point, dipole correction) then relaxed it for up to 12 steps, towards 0.12 eV/Å. Atoms tagged 0 stayed where the potentials put them, and those tagged 2 moved as one body. The undoped stacks' and crystalline oxides' values were calculated beforehand in the DFT code, with the same PAW files. A threshold shift is the vacuum step of a blank, which is the same stack with a layer of HfO₂, less this stack's. In trials with P alone, no chain of bonds joined the silica to the hafnia in 3 of 16 cells. The shift of such a cell is that of two separate faces with the oxide between them, and not of a bonded gate stack.", "check_against_measurements": "This method missed its check: for six elements, differences between mean shifts were 0.32 V off, where 0.25 was allowed and predicting no change gives 0.44. That supports a large change's direction, and not its size. The other quantities are unchecked. No measured shift was compared for Nb. No measured shift was compared for P.", "limits": "There is no silicon channel, gate metal or fixed charge, and the layer was put at the interface by hand. The potentials have no explicit long-range electrostatics. PET-MAD's energies favour large dipoles more than r²SCAN's do, so it probably exaggerates differences between layers. The slab's free faces can set its gap. The melt's height is fixed by an assumed volume for each oxide, which the added thickness mostly repeats.", "note": "This is one small glass. Its step scatters from glass to glass by 0.6 to 1.2 V, depending on the layer, so only the mean of many is a prediction. A state's shares are as the DFT code divides it among the atoms, and another division would give other shares.", "zero_of_the_shifts": "The blank only adds HfO₂ to HfO₂, which should shift nothing, yet its vacuum step lies 0.26 ± 0.05 V from that of the stack with no layer, for an unknown cause. So the zero of these shifts is unsure by about that much, and those from the blank were mostly more negative than the measured ones.", "threshold_shift_of_all_cells_V": {"mean": -0.368, "standard_error": 0.099, "cells": 125, "mean_from_the_stack_with_no_layer": -0.098}, "r2SCAN": {"vacuum_step_hafnia_less_silica_eV": 1.334, "slab_gap_eV": 2.873, "highest_filled_state_shares": {"O": 0.95, "Si": 0.0, "Hf": 0.05, "Nb": 0.0, "P": 0.0}, "lowest_empty_state_shares": {"O": 0.66, "Si": 0.34, "Hf": 0.0, "Nb": 0.0, "P": 0.01}, "threshold_shift_V": -3.156, "largest_force_left_eV_per_angstrom": 0.112, "dopants": {"Nb": {"effective_coordination_number": 4.78, "oxygen_bond_angstrom": 1.919, "share_of_its_oxygens_on_Si": 0.1, "share_of_its_oxygens_on_Hf": 0.81}, "P": {"effective_coordination_number": 3.91, "oxygen_bond_angstrom": 1.531, "share_of_its_oxygens_on_Si": 0.56, "share_of_its_oxygens_on_Hf": 0.38}}, "Si_O_Si_bridges": 42, "oxygens_on_one_Si": 12, "O_O_bonds": 0}, "structure_from_the_learned_potentials": {"cell_angstrom": [10.5, 10.5, 30.0], "elements": "O O Si O O O O O O Si Si Si Si O O Si O Si O O O Si Si O O Si O O Si O O O O Si O Si Si O O Si O O O O O O O O Si O O O Si O O O O Si Si Si Si O Si Si O O O O O Si O O Hf O O Hf O Hf Hf O O O Hf Hf O O Hf O Hf O Hf O O O Hf O Hf O O O O O Hf O O O O O O O O O O O O O O O O Hf O O Hf Hf O O O Hf O O Hf Hf O O O Hf O O Hf Hf O Hf Hf Hf Nb O O P O P O O O Nb O P Nb O O O O O O O O Nb O P O O O O", "tags": "1100100101001000111011101110101010011110011010010110010101100001001110102121212121212111222222121111122122221112111121111112112222112222122121221111111111111111111111111111", "positions_angstrom": [[0.854, 0.456, 15.454], [4.449, 8.486, 9.921], [0.344, 5.976, 6.19], [9.718, 9.804, 5.379], [4.466, 2.752, 10.678], [4.152, 6.838, 7.877], [7.251, 0.693, 5.263], [1.173, 3.499, 12.65], [0.529, 8.757, 7.497], [7.117, 10.311, 11.308], [0.458, 9.596, 8.869], [3.5, 6.407, 6.45], [4.292, 4.197, 11.46], [6.832, 5.11, 6.74], [0.654, 3.058, 7.922], [5.507, 4.121, 6.608], [6.997, 10.372, 9.707], [9.398, 8.273, 11.141], [8.238, 5.403, 9.223], [6.113, 8.684, 7.882], [1.458, 2.681, 10.32], [5.552, 3.472, 9.646], [9.057, 5.251, 10.622], [4.323, 5.068, 5.993], [0.323, 8.274, 11.917], [1.464, 9.424, 11.731], [4.793, 4.221, 12.983], [5.189, 3.599, 8.116], [0.399, 2.086, 9.177], [5.562, 2.706, 5.736], [8.472, 3.956, 11.413], [8.28, 10.356, 7.466], [7.68, 1.294, 11.751], [6.818, 10.139, 8.149], [4.544, 0.043, 5.346], [0.253, 3.298, 14.061], [5.731, 4.782, 14.179], [5.602, 9.999, 11.818], [9.669, 8.9, 9.643], [5.759, 1.071, 5.9], [3.595, 9.379, 7.497], [5.17, 6.258, 14.547], [6.974, 2.756, 9.705], [9.48, 6.137, 7.12], [1.072, 3.275, 15.417], [8.721, 3.647, 7.47], [3.735, 7.748, 5.488], [1.56, 9.606, 10.095], [0.486, 8.895, 5.863], [9.487, 2.074, 9.939], [8.946, 6.705, 11.259], [1.92, 6.02, 6.668], [4.563, 8.34, 8.301], [9.25, 9.803, 14.268], [1.916, 9.595, 5.418], [5.363, 4.926, 10.454], [0.292, 7.362, 5.294], [4.487, 8.854, 11.493], [8.156, 2.487, 10.759], [8.717, 0.44, 5.995], [3.476, 9.358, 5.869], [0.119, 4.393, 5.711], [10.071, 3.192, 6.705], [10.428, 0.328, 14.046], [9.642, 1.796, 5.993], [0.574, 0.648, 8.493], [3.026, 9.183, 12.085], [0.927, 0.092, 12.727], [7.303, 4.934, 13.775], [8.234, 5.179, 7.607], [8.162, 9.148, 11.717], [5.866, 0.78, 7.496], [6.599, 5.915, 23.21], [0.502, 8.518, 19.468], [4.85, 7.029, 22.92], [6.872, 6.674, 18.887], [6.598, 4.542, 24.683], [4.75, 4.86, 20.505], [1.352, 3.252, 24.311], [4.751, 6.485, 18.985], [3.101, 4.543, 24.681], [5.564, 3.853, 15.468], [8.35, 8.502, 24.306], [0.662, 8.88, 17.307], [1.353, 9.757, 22.724], [7.966, 2.504, 18.898], [8.812, 3.844, 17.744], [8.318, 0.036, 19.284], [3.099, 5.915, 23.208], [3.1, 9.792, 24.682], [10.1, 0.669, 23.206], [10.1, 4.545, 24.683], [3.1, 2.102, 24.737], [6.6, 7.352, 24.735], [1.334, 10.039, 20.55], [1.352, 4.506, 22.727], [8.091, 8.635, 15.677], [10.391, 5.956, 21.08], [0.927, 0.318, 18.381], [9.975, 1.91, 13.796], [6.876, 0.732, 21.171], [8.348, 4.507, 22.728], [8.35, 3.251, 24.31], [10.084, 0.436, 21.113], [10.1, 2.104, 24.735], [3.099, 7.351, 24.733], [4.85, 1.78, 22.92], [10.1, 7.355, 24.734], [6.62, 8.305, 14.15], [1.188, 5.532, 18.946], [2.578, 5.733, 16.347], [8.348, 9.756, 22.722], [6.056, 8.526, 19.664], [6.878, 10.096, 16.208], [2.589, 3.487, 19.522], [2.769, 0.921, 20.776], [8.35, 7.031, 22.919], [7.271, 7.442, 17.134], [6.445, 5.765, 20.922], [7.814, 0.713, 17.447], [2.229, 6.37, 13.606], [8.703, 5.464, 18.869], [8.619, 1.806, 20.609], [6.6, 0.666, 23.21], [10.122, 3.113, 20.672], [3.003, 5.537, 21.161], [10.099, 9.795, 24.676], [1.351, 8.502, 24.307], [4.85, 9.753, 22.726], [1.352, 1.783, 22.92], [7.533, 9.364, 20.637], [1.177, 4.368, 20.684], [4.851, 4.504, 22.725], [6.601, 2.102, 24.736], [6.601, 9.793, 24.682], [4.851, 8.499, 24.309], [9.784, 4.619, 13.78], [8.35, 1.783, 22.919], [3.1, 0.666, 23.211], [2.171, 4.26, 17.59], [1.35, 7.032, 22.918], [3.786, 1.782, 19.24], [10.099, 5.917, 23.211], [4.851, 3.251, 24.308], [0.738, 1.604, 16.97], [4.978, 7.564, 12.424], [10.26, 7.133, 17.468], [8.635, 5.309, 14.577], [2.719, 4.677, 11.179], [5.657, 3.585, 17.032], [9.315, 9.677, 16.983], [2.751, 8.385, 17.65], [8.566, 4.559, 15.882], [10.132, 6.778, 19.338], [5.107, 2.935, 20.082], [1.355, 3.95, 11.218], [4.027, 8.512, 19.021], [2.514, 2.124, 17.375], [9.236, 1.908, 16.7], [4.282, 3.851, 17.61], [4.361, 10.375, 18.751], [4.116, 8.392, 14.686], [1.112, 8.279, 15.418], [6.643, 4.565, 17.681], [0.306, 3.404, 17.853], [2.534, 7.149, 15.118], [2.942, 8.673, 20.454], [5.276, 7.723, 13.967], [8.477, 7.712, 19.926], [0.247, 4.869, 10.636], [8.813, 6.778, 14.651], [6.092, 2.14, 17.153]]}, "structure_after_r2SCAN": {"cell_angstrom": [10.5, 10.5, 30.0], "elements": "O O Si O O O O O O Si Si Si Si O O Si O Si O O O Si Si O O Si O O Si O O O O Si O Si Si O O Si O O O O O O O O Si O O O Si O O O O Si Si Si Si O Si Si O O O O O Si O O Hf O O Hf O Hf Hf O O O Hf Hf O O Hf O Hf O Hf O O O Hf O Hf O O O O O Hf O O O O O O O O O O O O O O O O Hf O O Hf Hf O O O Hf O O Hf Hf O O O Hf O O Hf Hf O Hf Hf Hf Nb O O P O P O O O Nb O P Nb O O O O O O O O Nb O P O O O O", "tags": "1100100101001000111011101110101010011110011010010110010101100001001110102121212121212111222222121111122122221112111121111112112222112222122121221111111111111111111111111111", "positions_angstrom": [[0.756, 0.674, 15.295], [4.421, 8.516, 9.905], [0.344, 5.976, 6.19], [9.718, 9.804, 5.379], [4.455, 2.845, 10.685], [4.152, 6.838, 7.877], [7.251, 0.693, 5.263], [1.157, 3.711, 12.559], [0.529, 8.757, 7.497], [7.096, 10.34, 11.3], [0.458, 9.596, 8.869], [3.5, 6.407, 6.45], [4.259, 4.33, 11.387], [6.832, 5.11, 6.74], [0.654, 3.058, 7.922], [5.507, 4.121, 6.608], [6.996, 10.406, 9.691], [9.383, 8.31, 11.14], [8.204, 5.43, 9.203], [6.113, 8.684, 7.882], [1.447, 2.717, 10.302], [5.56, 3.515, 9.65], [9.049, 5.284, 10.589], [4.323, 5.068, 5.993], [0.303, 8.347, 11.908], [1.438, 9.499, 11.702], [4.696, 4.435, 12.911], [5.189, 3.599, 8.116], [0.396, 2.084, 9.18], [5.562, 2.706, 5.736], [8.501, 3.973, 11.368], [8.28, 10.356, 7.466], [7.673, 1.314, 11.733], [6.818, 10.139, 8.149], [4.544, 0.043, 5.346], [0.146, 3.466, 13.898], [5.676, 4.955, 14.096], [5.564, 10.083, 11.766], [9.659, 8.922, 9.628], [5.759, 1.071, 5.9], [3.595, 9.379, 7.497], [5.152, 6.422, 14.54], [6.973, 2.789, 9.701], [9.48, 6.137, 7.12], [0.976, 3.432, 15.232], [8.721, 3.647, 7.47], [3.735, 7.748, 5.488], [1.577, 9.575, 10.053], [0.486, 8.895, 5.863], [9.472, 2.062, 9.908], [8.957, 6.734, 11.221], [1.92, 6.02, 6.668], [4.563, 8.34, 8.301], [9.158, 10.002, 14.093], [1.916, 9.595, 5.418], [5.368, 5.004, 10.381], [0.292, 7.362, 5.294], [4.449, 8.935, 11.47], [8.161, 2.499, 10.752], [8.717, 0.44, 5.995], [3.476, 9.358, 5.869], [0.119, 4.393, 5.711], [10.071, 3.192, 6.705], [10.347, 0.509, 13.897], [9.642, 1.796, 5.993], [0.574, 0.648, 8.493], [3.007, 9.332, 12.052], [0.863, 0.226, 12.586], [7.228, 5.115, 13.622], [8.234, 5.179, 7.607], [8.108, 9.146, 11.668], [5.866, 0.78, 7.496], [6.437, 6.219, 23.029], [0.367, 8.814, 19.295], [4.689, 7.332, 22.738], [6.718, 6.936, 18.762], [6.436, 4.846, 24.501], [4.569, 5.113, 20.353], [1.19, 3.555, 24.129], [4.601, 6.746, 18.804], [2.939, 4.846, 24.5], [5.535, 3.958, 15.325], [8.189, 8.806, 24.125], [0.574, 9.162, 17.13], [1.191, 10.061, 22.542], [7.854, 2.75, 18.705], [8.734, 4.116, 17.637], [8.181, 0.287, 19.119], [2.937, 6.219, 23.026], [2.938, 10.096, 24.501], [9.938, 0.972, 23.025], [9.938, 4.849, 24.502], [2.939, 2.405, 24.556], [6.439, 7.655, 24.554], [1.197, 10.326, 20.39], [1.19, 4.81, 22.545], [8.013, 8.843, 15.586], [10.232, 6.257, 20.893], [0.824, 0.592, 18.191], [9.895, 2.084, 13.55], [6.723, 1.017, 20.979], [8.187, 4.81, 22.546], [8.189, 3.555, 24.128], [9.946, 0.75, 20.926], [9.939, 2.407, 24.553], [2.938, 7.655, 24.551], [4.689, 2.084, 22.738], [9.939, 7.658, 24.553], [6.576, 8.471, 14.038], [1.036, 5.823, 18.768], [2.42, 5.962, 16.163], [8.187, 10.06, 22.541], [5.905, 8.791, 19.494], [6.803, 10.329, 16.021], [2.521, 3.815, 19.404], [2.626, 1.207, 20.597], [8.188, 7.335, 22.737], [7.137, 7.675, 16.978], [6.291, 6.021, 20.719], [7.723, 0.961, 17.276], [2.259, 6.7, 13.441], [8.568, 5.758, 18.696], [8.473, 2.093, 20.443], [6.438, 0.97, 23.028], [9.967, 3.43, 20.421], [2.841, 5.86, 20.982], [9.938, 10.098, 24.494], [1.19, 8.806, 24.125], [4.688, 10.057, 22.544], [1.19, 2.087, 22.738], [7.374, 9.65, 20.482], [1.031, 4.68, 20.519], [4.689, 4.808, 22.543], [6.439, 2.405, 24.554], [6.439, 10.096, 24.5], [4.689, 8.803, 24.127], [9.699, 4.799, 13.617], [8.188, 2.086, 22.737], [2.938, 0.97, 23.029], [2.086, 4.554, 17.492], [1.188, 7.335, 22.736], [3.67, 2.046, 19.072], [9.938, 6.221, 23.029], [4.689, 3.554, 24.127], [0.645, 1.888, 16.789], [4.92, 7.651, 12.392], [10.118, 7.441, 17.273], [8.561, 5.51, 14.428], [2.696, 4.781, 11.004], [5.556, 3.776, 16.912], [9.212, 9.947, 16.831], [2.634, 8.627, 17.426], [8.497, 4.786, 15.74], [9.983, 7.088, 19.156], [4.987, 3.199, 19.906], [1.342, 4.045, 11.108], [3.897, 8.774, 18.837], [2.414, 2.401, 17.255], [9.147, 2.17, 16.534], [4.177, 4.136, 17.414], [4.217, 10.633, 18.579], [4.1, 8.588, 14.635], [0.992, 8.533, 15.22], [6.552, 4.765, 17.513], [0.232, 3.678, 17.658], [2.44, 7.424, 15.008], [2.802, 8.958, 20.254], [5.234, 7.87, 13.934], [8.33, 8.006, 19.75], [0.23, 4.917, 10.465], [8.746, 6.977, 14.467], [5.914, 2.316, 17.088]]}, "run_times": ["melt and quench of 2 cells with the learned potential PET-MAD, 64 runs (172 atoms): 2,159 to 6,848 s each on 4 vCPUs (AMD EPYC, Intel Xeon).", "r²SCAN relaxation, 127 runs (172 atoms): 137 to 785 s each on 16 vCPUs (AMD EPYC, Intel Xeon).", "HSE06 single point, 4 runs (172 atoms): 536 to 922 s each on 16 vCPUs (AMD EPYC, Intel Xeon)."]}